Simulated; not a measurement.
{"formula": "NbMn4Ni15", "space_group": "P4/mmm", "property": "electric field gradients and quadrupole couplings", "method": {"name": "r²SCAN", "program": "our DFT code", "known_error": "In our tests on 74 crystals, none a known magnet or with a U, 83 quadrupole couplings lay typically 10% from the measured ones, but small ones can be far off, and in four salts with nearly degenerate d orbitals Fe's Mössbauer splittings were mostly 1.6 to 3 times too large."}, "notes": ["The gradients are for atoms at rest. Vzz is the tensor's principal value of largest size. A coupling is the size of eQVzz/h, for the isotope's tabulated quadrupole moment Q (Stone, IAEA, INDC(NDS)-0833, 2021). A site's number counts its element's sites in the structure's order.", "The gradients are those of the magnetic state, whose order, uneven filling of the orbitals or slight distortion can give a site a gradient or an asymmetry that the structure's symmetry forbids. Where it makes a site's atoms differ, the largest is given. An NQR line leaves out the hyperfine field of that order, which would split it.", "The remaining notes are on the crystal's structure and ground state.", "r²SCAN can give a metal moments that are too large, or that the real one lacks, and can choose the wrong order."], "caution": "Some of these results are doubtful; see the notes after them.", "structure": {"cell": {"a": 3.576, "c": 17.782}, "sites": [["Nb", "1a", 0, 0, 0], ["Mn", "2g", 0, 0, 0.205], ["Mn", "2g", 0, 0, 0.4014], ["Ni", "1c", 0.5, 0.5, 0], ["Ni", "2e", 0, 0.5, 0.5], ["Ni", "2h", 0.5, 0.5, 0.2018], ["Ni", "2h", 0.5, 0.5, 0.4009], ["Ni", "4i", 0, 0.5, 0.1027], ["Ni", "4i", 0, 0.5, 0.3023]], "relaxed_in": "r²SCAN", "starting_structure": "a calculated one from the Alexandria database"}, "values": {"sites": {"Nb": {"Vzz_1e21_V_per_m2": 0.23, "asymmetry": 0.0, "Vzz_axis": "along c", "isotope": "93Nb", "quadrupole_coupling_size_MHz": 1.79, "highest_NQR_line_MHz": 0.298}, "Mn1": {"Vzz_1e21_V_per_m2": 0.04}, "Mn2": {"Vzz_1e21_V_per_m2": -0.07, "asymmetry": 0.0, "isotope": "55Mn", "quadrupole_coupling_size_MHz": 0.555, "highest_NQR_line_MHz": 0.167}, "Ni1": {"Vzz_1e21_V_per_m2": -4.46, "asymmetry": 0.0, "isotope": "61Ni", "quadrupole_coupling_size_MHz": 17.5, "highest_NQR_line_MHz": 8.74}, "Ni2": {"Vzz_1e21_V_per_m2": 1.15, "asymmetry": 0.25, "isotope": "61Ni", "quadrupole_coupling_size_MHz": 4.5, "highest_NQR_line_MHz": 2.27}, "Ni3": {"Vzz_1e21_V_per_m2": 1.52, "asymmetry": 0.0, "isotope": "61Ni", "quadrupole_coupling_size_MHz": 5.94, "highest_NQR_line_MHz": 2.97}, "Ni4": {"Vzz_1e21_V_per_m2": 1.09, "asymmetry": 0.0, "isotope": "61Ni", "quadrupole_coupling_size_MHz": 4.25, "highest_NQR_line_MHz": 2.13}, "Ni5": {"Vzz_1e21_V_per_m2": -1.18, "asymmetry": 0.15, "isotope": "61Ni", "quadrupole_coupling_size_MHz": 4.61, "highest_NQR_line_MHz": 2.31}, "Ni6": {"Vzz_1e21_V_per_m2": 1.1, "asymmetry": 0.3, "isotope": "61Ni", "quadrupole_coupling_size_MHz": 4.31, "highest_NQR_line_MHz": 2.18}}}, "ground_state": {"method": "r²SCAN", "program": "our DFT code", "energy_above_hull_meV_per_atom": 9, "magnetic_order": "ferromagnetic", "kind_of_order_is_decided_in_this_method": false}, "notes_on_the_results": {"notes": ["At Nb, a coarser mesh of k-points changes the gradient by 19%.", "By Löwdin's projections, Nb's d orbitals hold 4.50 electrons, and dxy + dx²−y² − (dxz + dyz)/2 − dz² is −0.02, with z along the axis of Vzz. These counts move charge from anions to cations, so they compare only between sites with like neighbours, and to about 0.03 electron. A positive imbalance makes Vzz more positive, but uneven p orbitals, which aren't counted, often outweigh it.", "The gradient at Ni1, Ni2, Ni3, Ni4, Ni5 and Ni6 is less sure than the known error says. In our repeats of gradients over 0.3 × 10²¹ V/m² that passed our other checks, our DFT code's and VASP's sizes differed by over a quarter at 17 of 48 sites of Ni and 12 of 44 of Ir, against 4% of all others.", "At Mn1, Mn2, Ni1, Ni2, Ni3, Ni4, Ni5 and Ni6, a coarser mesh of k-points may change the gradient by up to a quarter, or by 0.04 × 10²¹ V/m² where it is small.", "At Mn1 the asymmetry comes out as 0.00, and 55Mn's coupling and highest NQR line as 0.301 and 0.09 MHz. Only Vzz is given as a value, and it shows only that the gradient is near zero, since in a metal so small a one may be mostly the k-mesh's noise.", "The remaining notes are on the crystal's structure and ground state.", "The magnetic order is undecided, since the lowest states are too close to rank with confidence."]}, "run_times": {"this_property": ["Our DFT code, r²SCAN single point with electric field gradients, 2 runs (20 atoms, spin-polarised): 1.8 min (392 k-points) and 3.0 min (900 k-points) on 16 vCPUs (Intel Xeon).", "Our DFT code, r²SCAN single point (20 atoms, 968 k-points, spin-polarised): 7.9 min on 16 vCPUs (Intel Xeon).", "Together these used 3.4 vCPU-hours."]}}